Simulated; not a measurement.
{"formula": "WO(PO4)", "space_group": "Pna2_1", "property": "orbital make-up of the electronic states", "method": {"name": "r²SCAN+U (U = 3 eV on W), with Löwdin's projections of the states", "program": "our DFT code", "known_error": "In our tests on eleven compounds of Cr to Ni, VASP's U, which acts on other orbitals than our DFT code's, gave the d states 1 to 9 points more of the valence edge, in one made the lowest empty state another band's, and moved the d states' centre up by up to 0.4 eV and the anion's p down by up to 0.6 in the five where those were compared, while another choice of orbitals often changes a share by 10 to 60% of itself."}, "notes": ["Our DFT code projects the states on free atoms' orbitals, made orthogonal by Löwdin's method, and our own script averages over energy, so counts and shares are approximate.", "A shell's centre is the mean energy of the middle 80% of its filled states, over all its element's atoms, and its marks are the means around their 10% and 90% points. Its count includes its share of the bonds, so a formally empty shell has one too.", "What a shell has below the lowest energy that is counted, as in the 2s bands of N, O and F, is left out, so its count can be short.", "Energies are from the valence-band top, and states are counted down to −12 eV. A shell may have gaps between its marks, so its centre is a mean and needn't be a level. Weight in a distant band can pull a mark far out, and the centre too.", "The U lowers the filled states of the shell that it acts on and raises the empty ones, so these figures depend on its size.", "The shares of the highest filled and the lowest empty state are means over any states that are degenerate with them. Those within 0.3 eV can differ, since a flatter band nearby can outweigh that state.", "The rest of the states lies in shells that aren't named, such as most elements' outer s, or in no orbital, as between the atoms. Most metals' empty p shells aren't projected on, so their neighbours' counts and shares take in part of that weight.", "These states are calculated without spin–orbit coupling, which would split W 5d.", "The remaining notes are on the crystal's structure and ground state.", "A real form can lie above another if it is made at high pressure or temperature. DFT can also misrank two forms, as r²SCAN puts rutile above anatase, and hcp Co above bcc.", "The gap in r²SCAN+U may be too narrow, but a U on Mo or W can also open a gap in a crystal that is really a metal.", "The magnetic orders were compared without spin–orbit coupling, which is strong on W, and can change which is lowest.", "r²SCAN+U can choose the wrong magnetic order, or give one to a crystal that really has none.", "A U can give moments to a compound with one d electron that really has none, as it does the metal SrVO₃, and VO₂, whose ions really pair."], "caution": "The crystal's structure or ground state is in some doubt; see the notes after the results.", "values": {"filled_shells": {"W 5d": {"electrons_per_atom": 3.2, "centre_eV": -5.45, "lower_mark_eV": -9.2, "upper_mark_eV": -0.3}, "P 3p": {"electrons_per_atom": 1.0, "centre_eV": -7.19, "lower_mark_eV": -8.8, "upper_mark_eV": -3.9}, "O 2p": {"electrons_per_atom": 5.0, "centre_eV": -4.88, "lower_mark_eV": -8.7, "upper_mark_eV": -2.4}}, "shares_within_0.3_eV_of_the_valence_band_top_percent": {"W 5d": 54, "O 2p": 41, "P 3p": 2, "the rest": 3}, "shares_within_0.3_eV_of_the_conduction_band_bottom_percent": {"W 5d": 78, "O 2p": 17, "P 3p": 2, "the rest": 3}, "shares_of_the_highest_filled_state_percent": {"W 5d": 51, "O 2p": 45, "P 3p": 1, "the rest": 3}, "shares_of_the_lowest_empty_state_percent": {"W 5d": 80, "O 2p": 14, "P 3p": 2, "the rest": 3}, "other_spins_edge_below_the_valence_band_top_eV": 2.05, "other_spins_edge_above_the_conduction_band_bottom_eV": 0.6, "top_and_bottom_have_opposite_spins": false}, "structure": {"cell": {"a": 11.3, "b": 6.602, "c": 5.256}, "sites": [["W", "4a", 0.0614, 0.1677, 0], ["P", "4a", 0.1558, 0.47, 0.4924], ["O", "4a", 0.0074, 0.0213, 0.3054], ["O", "4a", 0.0868, 0.667, 0.5157], ["O", "4a", 0.1189, 0.3218, 0.7006], ["O", "4a", 0.1328, 0.371, 0.232], ["O", "4a", 0.213, 0.0133, 1.0199]], "relaxed_in": "r²SCAN+U (U = 3 eV on W)", "starting_structure": "a measured one from the Crystallography Open Database"}, "ground_state": {"method": "r²SCAN+U", "program": "our DFT code", "energy_above_hull_meV_per_atom": 6, "magnetic_order": "ferromagnetic"}, "notes_on_the_results": {"notes": ["The remaining notes are on the crystal's structure and ground state.", "The crystal lies 6 meV per atom above another structure of this formula, one from the Materials Project in space group P2_12_12_1.", "The electrons with a U may settle in several states, and this is the lowest that a search found in this cell."]}, "run_times": {"this_property": ["Our DFT code, r²SCAN+U single point with density of states (28 atoms, 90 k-points, 495-point k-mesh for the density of states, spin-polarised): 2.9 min on 16 vCPUs (AMD EPYC)."]}}